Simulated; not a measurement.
{"fragment": "Hf(N(CH3)2)2Cp", "formula": "HfC9H17N2", "abbreviations": {"Cp": "cyclopentadienyl, C5H5"}, "face": "HfSi(210)", "about": "Part of a network of reactions for the thermal atomic layer deposition of HfSi on itself. The slab was cut from the crystal at rev-vdW-DF2's lattice (a = 6.878, b = 3.778, c = 5.234 Å), and is 6.0 Å thick, with its lowest 42% of atoms held and Si outermost. In rev-vdW-DF2 it had the lowest surface energy of 39 endings of 9 low-index faces that aren't polar, each in its smallest cell, at chemical potentials midway between those of the film's equilibria with its two neighbouring solids. In rev-vdW-DF2's tests of this slab with Cl, CO and an adatom, a finer k-mesh than the energies' moved an energy of adsorption by up to 0.004 eV (0.2%), a wider cell (where the site was the same) by 0.009 eV (0.5%), and more held layers by 0.07 eV (4.1%), where the percentages are of those energies' mean size.", "method": "Plane-wave PAW DFT. rev-vdW-DF2 made the structures and vibrations, from starts that learned potentials proposed, and r²SCAN+rVV10, optB88-vdW and RPBE are single points on those structures. optB88-vdW is close kin to rev-vdW-DF2, so their agreement shows little, and RPBE has no dispersion, so it binds large fragments too weakly. A star marks what is adsorbed. Each fragment is alone in its cell on a clean face, where a film that grows is crowded and rough. Energies are electronic, with no zero-point energy unless they say so. The slab is Hf48Si48, with its lowest 40 atoms held, in a cell of 2.14 nm² by 25 Å, with a dipole correction. Its k-mesh is 2×2 shifted for structures and 2×2 shifted for energies, which are extrapolated from a Gaussian smearing of 0.2 eV. Each energy had a search for lower electronic states. rev-vdW-DF2's also tested for a magnet, and the other methods have spin only where it found one. Free molecules and solids were relaxed in rev-vdW-DF2 too, in cells and meshes of their own, and each method has one cutoff for them and the slab. Atoms count as bonded within 1.22 times the sum of their covalent radii plus 0.1 Å, and hollows of different stacking aren't told apart. Wavenumbers are with the slab held still, so by the reduced mass the stretch of a bond to one of its atoms is too low, by up to about half where that atom is much the lighter.", "search": "The learned potential PET-MAD relaxed 112 starts, which were made by docking it at random sites. It then tried 96 changes to the lowest. Another learned potential relaxed 144 more starts. DFT relaxed 4 of the proposed structures.", "known_errors": ["Against 9 binding energies of H, O and small molecules on Ru, Rh and Ir, derived from measurements, the mean absolute error was 0.33 eV (29% of the mean size) in rev-vdW-DF2, 0.49 (43%) in r²SCAN+rVV10, 0.33 (29%) in optB88-vdW and 0.29 (25%) in RPBE. In rev-vdW-DF2, all of them were too strong. RPBE's error is mostly that of NH₃ and two alkanes, which it binds too weakly or not at all. In rev-vdW-DF2, 7 differences between them of over 0.2 eV (0.61 on average) were 25% off, and 100% had the right sign. So rev-vdW-DF2 missed our pass mark (0.2 eV and 25%, with differences under 50% off and 85% right in sign). Trends between faces are barely tested. No measured case had a halogen, a precursor or a large ligand, or was on Mo or a compound.", "In all 26 whole reactions that were checked against tabulated enthalpies (of metal halides, carbonyls and RuO₄), all four methods put the way from the gaseous precursor to the film too far uphill, by a mean 1.6 to 1.9 eV a molecule (47% to 57% of the mean size). Their spread doesn't show this error, and how it's shared among the steps is unknown.", "A random 75 early fragments were searched again, about three times as hard and from another seed. In rev-vdW-DF2 that found a state over 0.1 eV lower (3% of a mean formation energy) in 6 of them, by at most 0.8 eV. The larger ones among them had had about 50 to 65 starts on PET-MAD, where later ones have 112."], "formation_energy_eV": {"reaction": "Hf(solid) + 9 CH4(g) + 2 NH3(g) → Hf(N(CH3)2)2(Cp)* + 12.5 H2(g)", "rev-vdW-DF2": 4.94, "r²SCAN+rVV10": 5.77, "optB88-vdW": 4.68, "RPBE": 8.86, "range": "4.18 eV, 69% of their mean size (1.09 eV without RPBE)", "signs": "agree"}, "in_rev-vdW-DF2": {"bonded": "Hf to 3 Hf and 2 Si; N to 1 Hf (×2)", "bonds_to_the_slab_Å": {"Hf1–Si(s)": [2.74, 2.78], "Hf1–Hf(s)": [3.42, 3.49, 3.59], "N6–Hf(s)": [2.32], "N15–Hf(s)": [2.27]}, "own_bonds_Å": {"Hf1–N6": 2.31, "C2–N6": 1.48, "N6–C7": 1.49, "Hf1–N15": 2.27, "C11–N15": 1.48, "Hf1–C16": 2.74, "N15–C16": 1.47, "Hf1–C20": 2.51, "Hf1–C22": 2.5, "C20–C22": 1.42, "Hf1–C24": 2.53, "C22–C24": 1.42, "Hf1–C26": 2.53, "C24–C26": 1.41, "Hf1–C28": 2.52, "C20–C28": 1.42, "C26–C28": 1.42}, "bader_charge_e": 0.04, "bader_charges_e": {"Hf1": 1.85, "C2": 0.3, "N6": -1.19, "C7": 0.27, "C11": 0.29, "N15": -1.2, "C16": 0.25, "C20": -0.14, "C22": -0.16, "C24": -0.16, "C26": -0.14, "C28": -0.15}, "work_function_eV": {"clean": 4.4, "with_it": 3.68}, "d_band_centre_of_the_bonded_atoms_when_clean_eV": 1.4, "largest_move_of_a_slab_atom_Å": 0.25, "wavenumbers_cm-1": "54 56 63 91 98 115 120 127 145 188 213 218 229 234 245 250 264 267 276 284 287 306 338 409 419 457 493 594 595 786 793 795 831 835 873 877 882 887 991 1005 1015 1018 1047 1057 1059 1065 1074 1091 1112 1119 1129 1179 1185 1248 1362 1367 1372 1376 1392 1400 1404 1420 1420 1424 1431 1431 1437 1445 1448 1455 2817 2867 2878 2884 2893 2896 2927 2937 2938 2997 3003 3043 3101 3135 3142 3151 3156", "poses_and_their_eV_above_it_on_the_structures_mesh": [["Hf to 3 Hf and 2 Si; N to 1 Hf (×2)", 0.0], ["Hf to 3 Hf and 2 Si; N to 1 Hf (×2); H to 1 Hf", 0.33], ["Hf to 3 Hf and 2 Si; H to 1 Hf; N to 1 Hf (×2)", 0.33], ["Hf to 3 Hf and 1 Si; N to 1 Hf (×2)", 0.53]], "structure_Å": "Hf1 0.00 0.00 1.86; C2 3.08 0.09 2.93; H3 2.72 0.11 3.98; H4 4.10 -0.34 2.93; H5 3.17 1.11 2.56; N6 2.18 -0.73 2.09; C7 2.38 -2.12 2.58; H8 1.70 -2.83 2.08; H9 2.22 -2.19 3.67; H10 3.42 -2.45 2.38; C11 -1.49 2.95 2.74; H12 -2.51 2.72 2.40; H13 -1.33 4.04 2.64; H14 -1.42 2.71 3.82; N15 -0.49 2.22 1.95; C16 0.84 2.53 2.50; H17 1.07 3.61 2.41; H18 1.63 2.03 1.90; H19 0.93 2.24 3.56; C20 -0.17 -1.04 4.13; H21 0.74 -1.22 4.71; C22 -0.77 -1.95 3.22; H23 -0.42 -2.95 2.97; C24 -1.96 -1.34 2.73; H25 -2.68 -1.78 2.04; C26 -2.07 -0.06 3.31; H27 -2.87 0.65 3.11; C28 -0.96 0.13 4.18; H29 -0.76 1.00 4.80; Si(s) 0.26 0.40 -0.88; Hf(s) -2.31 -0.45 -0.85; Hf(s) 2.58 -0.94 -0.19; Hf(s) -1.05 2.61 -0.22; Si(s) -0.02 -1.95 -0.07"}, "run_times": ["a search for a fragment's poses with the learned potential PET-MAD (125 atoms): 2,122 s on 16 vCPUs (Intel Xeon).", "relaxations with a learned potential, and not DFT (125 atoms): 17 s on one shared H100.", "rev-vdW-DF2 relaxation of a slab, 5 runs (96 to 125 atoms): 89 to 1,104 s each on 16 vCPUs (AMD EPYC, Intel Xeon).", "rev-vdW-DF2 single point on a slab, with a search for lower electronic states, 3 runs (96 to 125 atoms): 130 to 369 s each on 16 vCPUs (AMD EPYC, Intel Xeon).", "r²SCAN+rVV10 single point on a slab, with a search for lower electronic states, 2 runs (96 to 125 atoms): 327 to 335 s each on 16 vCPUs (Intel Xeon).", "optB88-vdW single point on a slab, with a search for lower electronic states, 2 runs (96 to 125 atoms): 106 to 138 s each on 16 vCPUs (AMD EPYC, Intel Xeon).", "RPBE single point on a slab, with a search for lower electronic states, 2 runs (96 to 125 atoms): 66 to 131 s each on 16 vCPUs (AMD EPYC, Intel Xeon).", "rev-vdW-DF2 force constants of an adsorbate by finite differences in the DFT code, 5 runs (125 atoms): 2,006 to 4,911 s each on 16 vCPUs (AMD EPYC, Intel Xeon)."]}